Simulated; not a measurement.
{"formula": "SrHCl", "space_group": "P4/nmm", "property": "band gap under pressure", "method": {"name": "r²SCAN, from cells of slightly less and more volume with the shape and atoms relaxed, at 0 K", "program": "dft", "known_error": "In our tests of r²SCAN on nine mostly stiff crystals without moments, the gap's dE/d ln V was on average 1.0 eV from the measured one and its dE/dP 7 meV per GPa, though a soft crystal's error per GPa can be many times that."}, "notes": ["The remaining notes are on the crystal's structure and ground state.", "The gap in r²SCAN is typically 20 to 30% too narrow, by our tests."], "caution": "Some of these results are doubtful; see the notes after them.", "structure": {"origin_choice": 2, "cell": {"a": 4.103, "c": 6.979}, "sites": [["Sr", "2c", 0.25, 0.25, 0.202], ["H", "2a", 0.75, 0.25, 0], ["Cl", "2c", 0.25, 0.25, 0.6489]], "relaxed_in": "r²SCAN", "starting_structure": "a measured one from the Crystallography Open Database"}, "values": {"gap_slope_with_pressure_meV_per_GPa": -3.2, "gap_slope_with_log_volume_eV": 0.14, "least_direct_gap_slope_with_log_volume_eV": -0.05, "hydrostatic_bulk_modulus_GPa": 42.4}, "ground_state": {"method": "r²SCAN", "program": "dft", "energy_above_hull_meV_per_atom": 0, "band_gap_eV": 4.42, "magnetic_order": "none"}, "notes_on_the_results": {"notes": ["With 2% less and more volume (steps of 0.02 in ln V), and the shape and atoms relaxed, the pressure changes by +0.89 and −0.81 GPa, which is a bulk modulus of 42.4 GPa. Each 1% of volume changes a by 0.30% and c by 0.41%.", "The r²SCAN gap changes by −4 meV when squeezed and by +2 meV when stretched, so dE/d ln V is 0.14 eV and dE/dP is −3.2 meV per GPa.", "The least direct gap changes by +1 meV when squeezed and by 0 meV when stretched, so its dE/d ln V is −0.05 eV and its dE/dP is 1.1 meV per GPa.", "A slope of under 1 eV in the volume is within the method's error, so even its sign is unsure."]}, "run_times": {"this_property": ["r²SCAN relaxation in a fixed cell, 5 runs (6 atoms, 384 k-points): from 8 s (2 steps) to 12 s (3 steps) on 4 vCPUs (AMD EPYC), summing to 50 s.", "r²SCAN single point with band energies, 3 runs (6 atoms, 72 k-points, bands at 44 k-points): 5 to 7 s each on 4 vCPUs (AMD EPYC), summing to 17 s.", "Together these used 4.5 vCPU-minutes."]}}